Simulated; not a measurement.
{"formula": "Ni2FeSi", "space_group": "P4/mmm", "property": "electric field gradients and quadrupole couplings", "method": {"name": "r²SCAN", "program": "our DFT code", "known_error": "In our tests on 74 crystals, none a known magnet or with a U, 83 quadrupole couplings lay typically 10% from the measured ones, but small ones can be far off, and in four salts with nearly degenerate d orbitals Fe's Mössbauer splittings were mostly 1.6 to 3 times too large."}, "notes": ["The gradients are for atoms at rest. Vzz is the tensor's principal value of largest size. A coupling is the size of eQVzz/h, for the isotope's tabulated quadrupole moment Q (Stone, IAEA, INDC(NDS)-0833, 2021).", "The gradient at Ni is less sure than the known error says. In our repeats of gradients over 0.3 × 10²¹ V/m² that passed our other checks, our DFT code's and VASP's sizes differed by over a quarter at 17 of 48 sites of Ni and 12 of 44 of Ir, against 4% of all others.", "The gradients are those of the magnetic state, whose order, uneven filling of the orbitals or slight distortion can give a site a gradient or an asymmetry that the structure's symmetry forbids. Where it makes a site's atoms differ, the largest is given. An NQR line leaves out the hyperfine field of that order, which would split it.", "The remaining notes are on the crystal's structure and ground state.", "r²SCAN puts the magnetic metals Cr, Fe and Co too low in energy beside many of their compounds, so one that has been made can seem unstable, most of all where that element is among its competing phases.", "r²SCAN can give a metal moments that are too large, or that the real one lacks, and can choose the wrong order."], "caution": "Some of these results are doubtful; see the notes after them.", "values": {"sites": {"Ni": {"Vzz_1e21_V_per_m2": -3.53, "asymmetry": 0.29, "Vzz_axis": "at right angles to c", "isotope": "61Ni", "quadrupole_coupling_size_MHz": 13.8, "highest_NQR_line_MHz": 7.0}, "Fe": {"Vzz_1e21_V_per_m2": 2.48, "asymmetry": 0.0}, "Si": {"Vzz_1e21_V_per_m2": 1.06, "asymmetry": 0.0}}}, "structure": {"cell": {"a": 3.504, "c": 3.529}, "sites": [["Ni", "2e", 0, 0.5, 0.5], ["Fe", "1a", 0, 0, 0], ["Si", "1c", 0.5, 0.5, 0]], "relaxed_in": "r²SCAN", "starting_structure": "a calculated one from the Alexandria database"}, "ground_state": {"method": "r²SCAN", "program": "our DFT code", "energy_above_hull_meV_per_atom": 84, "magnetic_order": "antiferromagnetic"}, "notes_on_the_results": {"notes": ["By Löwdin's projections, Ni's d orbitals hold 8.86 electrons, and dxy + dx²−y² − (dxz + dyz)/2 − dz² is −0.01, with z along the axis of Vzz. These counts move charge from anions to cations, so they compare only between sites with like neighbours, and to about 0.03 electron. A positive imbalance makes Vzz more positive, but uneven p orbitals, which aren't counted, often outweigh it.", "At Fe and Si, a coarser mesh of k-points may change the gradient by up to a quarter, or by 0.04 × 10²¹ V/m² where it is small."]}, "run_times": {"this_property": ["Our DFT code, r²SCAN single point with electric field gradients, 2 runs (8 atoms, spin-polarised): 17 s (2,028 k-points) and 28 s (4,536 k-points) on 16 vCPUs (AMD EPYC).", "Our DFT code, r²SCAN single point (8 atoms, 2,400 k-points, spin-polarised): 13 s on 16 vCPUs (AMD EPYC).", "Together these used 15 vCPU-minutes."]}}